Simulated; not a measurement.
{"formula": "Pb2US4I", "space_group": "C2/m", "property": "refractive index and optical absorption", "method": {"name": "r²SCAN+rVV10 by independent particles, moved to HSE06's gap, without excitons, local fields, phonons or spin–orbit coupling", "program": "dft", "known_error": "We have no test on magnets, and in our tests on 54 other crystals with direct gaps over 1.2 eV, it missed the refractive index measured below the gap by 3% on average."}, "notes": ["Spin–orbit coupling, which is left out, splits a partly filled f shell, and may change the gap and this spectrum markedly.", "The onsets share the error of HSE06's gap. We have no test on such magnets, and in our tests on four magnetic dioxides of actinides HSE06 missed the measured gap by 0.3 eV on average.", "The remaining notes are on the crystal's structure and ground state.", "A partly filled 5f shell has several states in r²SCAN, and a calculation can end in one that is up to 0.1 eV per atom above the lowest, with another gap and another ranking of the magnetic orders.", "The ground state's moments on uranium are the spins alone, without the orbital moments that spin–orbit coupling brings. The real moments on uranium, and their order, may be quite different, or they may vanish.", "r²SCAN puts the filled 5f levels of uranium too high and the empty ones too low, so the real gap may be much wider than r²SCAN's.", "With spin–orbit coupling a gap in r²SCAN+rVV10 is usually too narrow, so it needn't be nearer the real one than the gap without.", "r²SCAN+rVV10 can choose the wrong magnetic order, or give one to a crystal that really has none."], "caution": "Some of these results are doubtful; see the notes after them.", "values": {"refractive_index_at_long_wavelengths": 2.79, "electronic_permittivity": 7.79, "refractive_index_at_589_nm": 3.17, "refractive_index_at_589_nm_by_polarisation": {"at 19° from c": 2.81, "along b": 3.27, "at 45° from a": 3.39}, "birefringence_at_long_wavelengths": 0.473, "birefringence_at_589_nm": 0.587, "abbe_number": null, "onset_of_direct_absorption_at_1_per_μm_eV": 1.97, "onset_above_band_gap_eV": 0.38, "onset_of_direct_absorption_at_10_per_μm_eV": 2.7, "direct_absorption_at_589_nm_per_μm": 1.9, "efficiency_of_an_ideal_solar_cell_0.5_μm_thick_by_direct_absorption_percent": 20.3}, "structure": {"cell": {"a": 12.892, "b": 4.093, "c": 9.505, "beta": 116.13}, "sites": [["Pb", "4i", 0.2085, 0, 0.7317], ["U", "2a", 0, 0, 0], ["S", "4i", 0.1495, 0, 0.2881], ["S", "4i", 0.3876, 0, 0.0524], ["I", "2d", 0, 0.5, 0.5]], "relaxed_in": "r²SCAN+rVV10", "starting_structure": "a calculated one from the Alexandria database"}, "ground_state": {"method": "r²SCAN+rVV10", "program": "dft", "energy_above_hull_meV_per_atom": 40, "magnetic_order": "antiferromagnetic"}, "notes_on_the_results": {"notes": ["Every transition is moved up by 0.73 eV, which makes the least direct gap 1.60 eV, as in HSE06. That is also its band gap, to within 0.02 eV.", "The transition across r²SCAN+rVV10's least direct gap is forbidden or nearly so: its Kane energy 2|p|²/m is under 0.01 eV. The first transition at that point whose mean Kane energy is 1 eV or more lies 2.01 eV higher.", "Direct absorption that is under 1 per μm, but can still matter in a thick piece, begins at the least direct gap of 1.60 eV.", "The polarisations' onsets lie close together: their spread, from where one reaches 1 per μm to where all do, is 0.07 eV.", "Up to 9 eV, the mean ε₂, smoothed by 0.1 eV, has peaks of 6.3 at 3.5 eV and 15 at 5.0 eV.", "Light of 589 nm lies above the direct gap, so the index there is the real part of a complex one, which we haven't tested and which can change fast with the wavelength. The mean index rises by 0.2841 from 656 to 486 nm, for an Abbe number of 7.6, which doesn't count, since the crystal absorbs at or near those wavelengths.", "Sunlight (AM1.5G) offers 25.8 mA/cm² above the band gap of 1.59 eV, of which a film 500 nm thick on a mirror, with no reflection at its front, absorbs 17.2. With only the radiative loss of a perfect absorber with that gap, a film's efficiency would be 20.3%.", "In a magnet one shift for all transitions is crude, and those within an ion's own shell, which colour many such crystals, are missing. Local fields would lower the index and the absorption most for light polarised perpendicular to its layers. In our tests on four layered semiconductors, that index less the one within the layers was 0.2 to 0.6 too high, so a large birefringence may be half the real one, and a small one many times too small or of the wrong sign. With Pb and uranium, spin–orbit coupling could lower the edge by anything from almost nothing to about 1.2 eV, and no value from this spectrum is corrected for that. If p, d or f levels of Pb, uranium and I form a band edge, spin–orbit coupling mixes them, which can brighten a weak or forbidden transition, though not one that parity forbids. r²SCAN+rVV10 misplaces the f levels of uranium, so the transitions from or to them are unreliable."]}, "run_times": {"this_property": ["HSE06 single point with band energies, 2 runs (16 atoms, 18 k-points, bands at 7 k-points, spin-polarised): 9.7 to 10 min each on 16 vCPUs (AMD EPYC).", "PBEsol+U single point, 2 runs (16 atoms, 8 k-points, spin-polarised): 10 s to 1.7 min each on 4 vCPUs (AMD EPYC).", "PBEsol+U search for the lowest filling of the orbitals (16 atoms, 8 k-points, spin-polarised, light settings): 2.1 min on 4 vCPUs (AMD EPYC).", "r²SCAN+rVV10 single point with independent-particle optics, 2 runs (16 atoms, 120 k-points, spin-polarised): 1.7 min (1 k-point for the optics, 49 empty bands) and 33 min (104 empty bands, k·p interpolation between the k-points) on 16 vCPUs (AMD EPYC).", "Together these used 15 vCPU-hours."]}}